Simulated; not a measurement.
{"formula": "KBrO3", "space_group": "R3m", "property": "spin–orbit splittings at the band edges", "method": {"name": "r²SCAN with spin–orbit coupling", "program": "dft", "known_error": "In our tests on 11 semiconductors with no atom heavier than tellurium, r²SCAN's split-off energies were typically 5% under the measured ones (in Carrier and Wei, arXiv:cond-mat/0403409), while its gaps are usually too narrow, and its spin splittings have had only one test against measurement (Sakano et al., arXiv:1205.3005)."}, "notes": ["The bands, and so the gap, were made self-consistent with spin–orbit coupling, with no atom moved.", "Coordinates of k are in the reciprocal axes of the conventional cell.", "The remaining notes are on the crystal's structure and ground state.", "The gap in r²SCAN is typically 20 to 30% too narrow, by our tests."], "values": {"r²SCAN_gap_without_the_coupling_eV": 4.2, "r²SCAN_gap_with_the_coupling_eV": 4.11, "valence_top_at": "near k = (0.01, 0.01, 1.5)", "conduction_bottom_at": "near k = (0.01, 0.01, 1.5)", "valence_spin_splitting_meV": 5, "valence_spin_splitting_coefficient_α_eV_Å": 0.09, "conduction_spin_splitting_meV": 5, "conduction_spin_splitting_coefficient_α_eV_Å": 0.16}, "structure": {"cell": {"a": 5.955, "c": 8.268}, "sites": [["K", "3a", 0, 0, 0], ["Br", "3a", 0, 0, 0.4918], ["O", "9b", 0.1468, 0.8532, 0.4081]], "relaxed_in": "r²SCAN", "starting_structure": "a measured one from the Crystallography Open Database"}, "ground_state": {"method": "r²SCAN", "program": "dft", "energy_above_hull_meV_per_atom": 145, "magnetic_order": "none"}, "notes_on_the_results": {"notes": ["Without the coupling, neither edge is a threefold level that lies clear of the other bands, so no split-off energy is given.", "Spins at the valence edge: the band's two branches lie 5.3 meV apart. The edge lies 0.029 Å⁻¹ from the zone-boundary point k = (0, 0, 1.5), where time reversal makes them meet, and 1.0 meV higher than the band there. Near that point they part by 2αk, with a linear coefficient α of 0.09 eV Å across [0 0 1] and next to nothing along it. The spins circle round the point at right angles to k, in Rashba's pattern. Their component along any one axis makes up at most 50% of their squared length, with each direction of k weighted by its splitting squared. Rashba's pattern makes up 100% of the spins' squared length, with the same weights.", "Spins at the conduction edge: the band's two branches lie 4.8 meV apart. The edge lies 0.015 Å⁻¹ from the zone-boundary point k = (0, 0, 1.5), where time reversal makes them meet, and 1.2 meV lower than the band there. Near that point they part by 2αk, with a linear coefficient α of 0.16 eV Å across [0 0 1] and next to nothing along it. The two branches carry next to no spin."]}, "run_times": {"this_property": ["r²SCAN+SOC single point with band energies (5 atoms, 108 k-points, with a search for the band edges over many further k-points): 7 s on 16 vCPUs (AMD EPYC)."]}}